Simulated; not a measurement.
{"formula": "Rb2(AsF6)F2", "space_group": "C2/m", "property": "band gap", "method": {"name": "HSE06, without phonons or spin–orbit coupling", "program": "dft", "known_error": "We have no test on such magnets, and in our tests on 44 magnetic insulators of 3d metals HSE06 missed the measured gap by 0.7 eV on average."}, "notes": ["Coordinates of k are in the reciprocal axes of the conventional cell.", "The remaining notes are on the crystal's structure and ground state.", "r²SCAN can choose the wrong magnetic order, or give one to a crystal that really has none."], "caution": "The crystal's structure or ground state is in some doubt; see the notes after the results.", "values": {"band_gap_eV": 4.39, "gap_type": "direct", "valence_top_at": "zone-boundary point k = (1, 0, 0)", "conduction_bottom_at": "zone-boundary point k = (1, 0, 0)", "least_direct_gap_eV": 4.39, "sizes_of_the_largest_moments_within_atomic_spheres_μB": {"F": 0.48}}, "structure": {"cell": {"a": 11.255, "b": 8.091, "c": 5.067, "beta": 113.43}, "sites": [["Rb", "4i", 0.3248, 0, 0.7049], ["As", "2a", 0, 0, 0], ["F", "4i", 0.0937, 0, 0.8002], ["F", "4i", 0.4315, 0, 0.3036], ["F", "8j", 0.1001, 0.1521, 0.2235]], "relaxed_in": "r²SCAN", "starting_structure": "a calculated one from the Alexandria database"}, "ground_state": {"method": "r²SCAN", "program": "dft", "energy_above_hull_meV_per_atom": 44, "band_gap_eV": 2.42, "magnetic_order": "ferromagnetic", "kind_of_order_is_decided_in_this_method": false}, "notes_on_the_results": {"notes": ["Both edges belong to the minority spin.", "The conduction bands are as low at a point near k = (0.17, 0.01, 0.3), to within 0.01 eV.", "The remaining notes are on the crystal's structure and ground state.", "The magnetic order is undecided, since the lowest states are too close to rank with confidence."]}, "run_times": {"this_property": ["HSE06 single point with band energies (11 atoms, 36 k-points, bands at 5 k-points, spin-polarised): 27 s on 16 vCPUs (Intel Xeon)."]}}